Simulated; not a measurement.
{"formula": "Na2(NH3)H2", "space_group": "Cm", "property": "relaxed structure and formation energy", "method": {"name": "r²SCAN+rVV10", "program": "dft", "known_error": "On layered crystals in our tests, it missed measured formation enthalpies by 0.08 eV per atom and volumes by 1.9% on average. Its competing phases and elements may have used any of our builds. Put on one zero, their energies agreed within 0.13 meV per atom in nine of ten, but about one magnetic run in fifty ended in another state."}, "notes": ["The hull is built from a list of measured and predicted phases of these elements, in the same method. Most of those were relaxed by a learned potential and then loosely by DFT, which in a few left the potential's cell as it was.", "The formation energy leaves out zero-point energy, which matters with so much hydrogen, and in our tests those of compounds rich in N–H bonds lay 0.06 to 0.19 eV per atom below their measured enthalpies.", "A label such as Na1 counts that element's sites, in the structure's order.", "The formation energy is relative to bcc Na, N₂ molecules and H₂ molecules.", "The gap in r²SCAN+rVV10 is typically 20 to 30% too narrow, by our tests."], "values": {"formation_energy_eV_per_atom": -0.273, "energy_above_hull_meV_per_atom": 60, "cohesive_energy_eV_per_atom": 2.62, "band_gap_eV": 3.54, "gap_is_direct": false, "least_direct_gap_eV": 4.07, "density_g_per_cm3": 1.14, "volume_Å3_per_atom": 11.84, "magnetic_order": "none", "dimensions_of_bonding": 2, "is_polar": true, "nearest_neighbours_Å": {"N–H": 1.02, "H–H": 1.88, "Na–H": 2.23}, "neighbours": {"Na1": "4 H (1 at 2.23, 1 at 2.27 and 2 at 2.52 Å) and 2 N at 2.66 Å (N–Na–N 91°) [NaH₄N₂ octahedron, uneven bonds, angles 81 to 106°]", "Na2": "4 H (2 at 2.23, 1 at 2.25 and 1 at 2.28 Å) [NaH₄, with angles of 94, 116 and 165°]", "N": "3 H (1 at 1.02 and 2 at 1.03 Å) and 2 Na at 2.66 Å (Na–N–Na 91°)", "H1": "2 H at 1.88 Å (72° apart) and 4 Na (1 at 2.25, 1 at 2.28 and 2 at 2.52 Å)", "H2": "1 N at 1.02 Å", "H3": "4 Na (3 at 2.23 and 1 at 2.27 Å)", "H4": "1 N at 1.03 Å, facing 1 N at 3.07 Å (N–H···N 128°, beyond van der Waals contact)"}, "shortest_distances_of_other_pairs_Å": {"Na–Na": 3.23}, "lowest_mixture_of_other_formulas": [{"formula": "NH3", "space_group": "P2_13", "share_of_atoms": 0.5, "formation_energy_eV_per_atom": -0.365, "structure_is_from": "the Materials Project"}, {"formula": "NaH", "space_group": "Fm-3m", "share_of_atoms": 0.5, "formation_energy_eV_per_atom": -0.3, "structure_is_from": "the Materials Project"}], "energy_above_that_mixture_meV_per_atom": 60}, "structure": {"cell": {"a": 11.152, "b": 3.788, "c": 4.486, "beta": 91.47}, "sites": [["Na", "2a", 0, 0, 0], ["Na", "2a", 0.3768, 0, 0.4882], ["N", "2a", 0.6589, 0, 0.8814], ["H", "2a", 0.3507, 0, 0.9897], ["H", "2a", 0.6323, 0, 0.6624], ["H", "2a", 0.982, 0, 0.4942], ["H", "4b", 0.2169, 0.2907, 0.9122]], "relaxed_in": "r²SCAN+rVV10", "before_relaxation": {"source": "a calculated one from the Alexandria database", "space_group": "P1", "cell": {"a": 3.908, "b": 4.506, "c": 5.853, "alpha": 85.72, "beta": 72.5, "gamma": 89.79}, "sites": [["Na", "1a", 0, 0, 0], ["Na", "1a", 0.3952, 0.4759, 0.2415], ["N", "1a", 0.6933, 0.59, 0.5723], ["H", "1a", 0.0274, 0.5025, 0.9496], ["H", "1a", 0.4087, 0.9855, 0.1985], ["H", "1a", 0.4375, 0.5647, 0.6947], ["H", "1a", 0.7191, 0.8095, 0.5072], ["H", "1a", 0.8537, 0.5623, 0.6849]]}}, "notes_on_the_results": {"notes": ["DFT reaches this structure both by itself and after a learned potential has taken the relaxation's first steps. No distortion of lower symmetry was looked for, except any that an order of spins or orbitals brings, so the crystal may be unstable against one.", "The crystal's relaxation began in space group P1 with 8 atoms in the primitive cell, and ended within 0.03 Å of the higher symmetry of space group Cm.", "The strongest bonds, judged by their lengths, form layers, and the shortest contact between those is H–H at 1.88 Å. Between atoms other than H it is Na–N at 3.58 Å.", "No other structure of this formula was found to lie lower.", "No moments survive from a start with parallel spins.", "The band gap is indirect, from Γ to a point near k = (0.92, 0, −0.24). The least direct gap lies at a point near k = (0.44, 0, 0). Here k is in the reciprocal axes of the conventional cell."]}, "run_times": {"relaxation_and_ground_state": ["The learned potential PET-MAD, first guess at the structure, which DFT may not use (8 atoms): 12 s on 4 vCPUs (AMD EPYC).", "r²SCAN+rVV10 single point, 2 runs (8 atoms, spin-polarised): 10 s (96 k-points) and 11 s (90 k-points) on 4 vCPUs (Intel Xeon).", "r²SCAN+rVV10 relaxation, 5 runs (8 atoms): from 4 s (96 k-points, 2 steps) to 21 s (90 k-points, 10 steps) on 4 vCPUs, summing to 53 s.", "r²SCAN+rVV10 single point with band energies (8 atoms, 96 k-points, bands at 320 k-points): 8 s on 16 vCPUs (AMD EPYC).", "r²SCAN+rVV10 single point with band energies, 2 runs (8 atoms, 96 k-points): 6 s (bands at 52 k-points) and 6 s (bands at 15 k-points) on 4 vCPUs (Intel Xeon).", "Together these used 8.7 vCPU-minutes."]}}